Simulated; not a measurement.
{"formula": "ZnO", "space_group": "R3m", "property": "refractive index and optical absorption", "method": {"name": "r²SCAN by independent particles, moved to HSE06's gap, without excitons, local fields, phonons or spin–orbit coupling", "program": "dft", "known_error": "In our tests on 54 crystals with direct gaps over 1.2 eV, it missed the refractive index measured below the gap by 3% on average, while Abbe numbers were about a quarter too high, and absorption near the edge was often only half the measured."}, "notes": ["The onsets share the error of HSE06's gap. In our tests on 31 oxides and halides of Zn, Cd, Ga, In, Ge, Sn or Sb, HSE06's gap was nearly always narrower than the measured one, by 0.55 eV on average.", "The remaining notes are on the crystal's structure and ground state.", "The gap of an oxide of Zn, Cd, In or tetravalent Sn in r²SCAN is often half the real one."], "caution": "Some of these results are doubtful; see the notes after them.", "values": {"refractive_index_at_long_wavelengths": 1.95, "electronic_permittivity": 3.8, "refractive_index_at_589_nm": 2.06, "refractive_index_at_589_nm_by_polarisation": {"across c": 2.06, "along c": 2.07}, "birefringence_at_long_wavelengths": 0.007, "birefringence_at_589_nm": 0.002, "abbe_number": null, "onset_of_direct_absorption_at_1_per_μm_eV": 2.5, "onset_above_band_gap_eV": 0.01, "onset_of_direct_absorption_at_10_per_μm_eV": 3.14, "direct_absorption_at_589_nm_per_μm": 0, "efficiency_of_an_ideal_solar_cell_0.5_μm_thick_by_direct_absorption_percent": 12.4}, "measured": ["Measured on ZnO (wurtzite, P63mc): electronic permittivity 3.75.", "Measured on ZnO (P63mc): electronic permittivity 3.73.", "Measured on ZnO (P63mc): electronic permittivity 3.7.", "Measured on ZnO (wurtzite, P63mc): refractive index 2.029 (one of two listed values).", "Measured on ZnO (wurtzite, P63mc): refractive index 2.02 (single crystal, at 589 nm, in the basal plane, 298 K).", "Measured on ZnO (zincite, P63mc): refractive index 2.029 (at 589 nm, along c).", "Measured on ZnO (wurtzite, P63mc): refractive index 1.94 (at 1550 nm, along c, telecom C-band).", "Measured on ZnO (P63mc): refractive index 2.1 (at 450 nm).", "Measured on ZnO (zincite, P63mc): refractive index 2 (at 656.3 nm, along c).", "Measured on ZnO (zincite, P63mc): size of the birefringence 0.016 (at 589 nm, uniaxial positive).", "Measured on ZnO (hexagonal, P63mc): size of the birefringence 0.016 (at 589 nm)."], "structure": {"cell": {"a": 3.229, "c": 23.531}, "sites": [["Zn", "3a", 0, 0, 0], ["Zn", "3a", 0, 0, 0.2221], ["Zn", "3a", 0, 0, 0.4444], ["O", "3a", 0, 0, 0.0839], ["O", "3a", 0, 0, 0.3062], ["O", "3a", 0, 0, 0.5283]], "relaxed_in": "r²SCAN", "starting_structure": "a calculated one from the Open Quantum Materials Database"}, "ground_state": {"method": "r²SCAN", "program": "dft", "energy_above_hull_meV_per_atom": 0, "magnetic_order": "none"}, "notes_on_the_results": {"notes": ["Every transition is moved up by 1.29 eV, which makes the least direct gap 2.49 eV, as in HSE06. That is also its band gap.", "The transition across r²SCAN's least direct gap, at Γ, is allowed: its Kane energy 2|p|²/m is 3.17 eV, as a mean over polarisations (4.8 across c and 0.00 along c). That is summed over the 2 transitions within about 0.03 eV of the lowest. Another strong transition lies only 0.06 eV higher, and isn't counted.", "The polarisations' onsets lie close together: their spread, from where one reaches 1 per μm to where all do, is 0.06 eV.", "The mean index rises by 0.2413 from 656 to 486 nm, for an Abbe number of 4.4, which doesn't count, since the crystal absorbs at or near those wavelengths.", "Sunlight (AM1.5G) offers 6.4 mA/cm² above the band gap of 2.49 eV, of which a film 500 nm thick on a mirror, with no reflection at its front, absorbs 6.2. With only the radiative loss of a perfect absorber with that gap, a film's efficiency would be 12.4%. That is as uncertain as the absorption near the edge.", "The shift exceeds the gap that it corrects, so the strength of the absorption near the edge is uncertain."]}, "run_times": {"this_property": ["HSE06 single point with band energies (6 atoms, 432 k-points, bands at 1 k-point): 21 s on 16 vCPUs (AMD EPYC).", "r²SCAN single point with independent-particle optics, 2 runs (6 atoms, 338 k-points): 6 s (1 k-point for the optics, 9 empty bands) and 4.7 min (17 empty bands) on 4 vCPUs (AMD EPYC).", "Together these used 25 vCPU-minutes."]}}